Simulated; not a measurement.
{"formula": "Cs2NaFe(CN)6", "space_group": "P2_1/c", "property": "a calculation that gave no result", "of": {"calculation": "magnetocrystalline anisotropy", "settings": {"functional": "r2SCAN", "self-consistent": false}}, "method": {"name": "magnetocrystalline anisotropy, for the crystal as relaxed in r²SCAN", "program": "dft"}, "notes": ["The remaining notes are on the crystal's structure and ground state.", "r²SCAN can choose the wrong magnetic order, or give one to a crystal that really has none."], "caution": "The crystal's structure or ground state is in some doubt; see the notes after the results.", "structure": {"cell": {"a": 7.544, "b": 7.745, "c": 13.24, "beta": 125.59}, "sites": [["Cs", "4e", 0.2643, 0.0481, 0.7499], ["Na", "2a", 0, 0, 0], ["Fe", "2d", 0.5, 0, 0.5], ["C", "4e", 0.2756, 0.014, 0.3259], ["C", "4e", 0.3236, 0.644, 0.0258], ["C", "4e", 0.3764, 0.1969, 0.5249], ["N", "4e", 0.139, 0.0229, 0.2198], ["N", "4e", 0.2174, 0.7325, 0.0419], ["N", "4e", 0.3061, 0.1825, 0.0428]], "relaxed_in": "r²SCAN", "starting_structure": "a measured one from the Crystallography Open Database"}, "ground_state": {"method": "r²SCAN", "program": "dft", "energy_above_hull_meV_per_atom": 95, "magnetic_order": "ferromagnetic", "kind_of_order_is_decided_in_this_method": false}, "notes_on_the_results": {"notes": ["The anisotropy is not settled, since second variation comes out unstable, and self-consistent runs alone aren't made for an order of so low a symmetry. The finest k-mesh has 24 points, with a smearing of 0.05 eV. An unstable response may be the method's fault, or the calculated collinear order may be no minimum.", "The remaining notes are on the crystal's structure and ground state.", "The magnetic order is undecided, since the lowest states are too close to rank with confidence. The spins lie 7.5 Å or more apart and hardly couple, so they would be paramagnetic at all but the lowest temperatures.", "The gap depends on the order: in r²SCAN and on the same k-points, another state, with opposed spins and no net moment, has a gap that is 0.05 eV wider.", "Without a U, the gap in r²SCAN of a compound with moments on an open d shell can be several times too narrow."]}, "run_times": {"this_calculation": ["r²SCAN single point with force-theorem magnetic anisotropy, stopped by an error, 3 runs (32 atoms, 24 k-points, spin-polarised): 2.2 to 3.5 min each on 16 vCPUs, summing to 8.4 min.", "r²SCAN single point (32 atoms, 24 k-points, spin-polarised): 30 s on 16 vCPUs (AMD EPYC).", "pymatgen, Ewald sums of magnetic dipoles: 2 s on 4 vCPUs (Intel Xeon).", "Together these used 2.4 vCPU-hours."]}}